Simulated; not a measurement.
{"formula": "Rh5SnAs", "space_group": "P4/mmm", "property": "plasma frequency and Fermi velocity", "method": {"name": "r²SCAN", "program": "The DFT code and BoltzTraP2 26.3.1", "known_error": "In our tests on 28 metals, its plasma frequencies missed the measured ones by 13% in the median and were mostly too high, most of all in the magnets Fe and FeSn, at 1.7 and 2.6 times the measured."}, "notes": ["BoltzTraP2 interpolated the bands from 1152 irreducible k-points. The sums over the Fermi surface are at 300 K, without spin–orbit coupling. The plasma frequency is Drude's, unscreened. All electrons are taken to have one mean free path λ, which isn't calculated. Correlations that make electrons heavier are left out."], "values": {"plasma_frequency_eV": 4.29, "rms_fermi_velocity_1e5_m_per_s": 3.44, "resistivity_times_mean_free_path_1e-16_ohm_m2": 10.1, "lowest_plasma_frequency_eV": 4.12, "highest_plasma_frequency_eV": 4.6, "resistivity_times_mean_free_path_along_best_axis_1e-16_ohm_m2": 8.46, "resistivity_times_mean_free_path_along_worst_axis_1e-16_ohm_m2": 11.2}, "structure": {"cell": {"a": 4.02, "c": 6.619}, "sites": [["Rh", "1a", 0, 0, 0], ["Rh", "4i", 0, 0.5, 0.286], ["Sn", "1c", 0.5, 0.5, 0], ["As", "1b", 0, 0, 0.5]], "relaxed_in": "r²SCAN", "starting_structure": "a calculated one from the Open Quantum Materials Database"}, "ground_state": {"method": "r²SCAN", "program": "dft", "energy_above_hull_meV_per_atom": 76, "magnetic_order": "none"}, "notes_on_the_results": {"notes": ["The plasma frequency is 4.12 eV in the ab plane and 4.60 along c, with a root mean square of 4.29. On their own k-mesh, these sums have 0.91 states per eV and atom at the Fermi level.", "The resistivity times λ is 11.2 × 10⁻¹⁶ Ω m² in the ab plane and 8.46 along c, with a harmonic mean of 10.1."]}, "run_times": {"this_property": ["r²SCAN single point with band energies, 2 runs (7 atoms, 392 k-points): 12 s (bands at 180 k-points) and 26 s (bands at 75 k-points) on 4 vCPUs (Intel Xeon).", "r²SCAN single point with band energies, 5 runs (7 atoms, 392 k-points): from 9 s (bands at 320 k-points) to 30 s (bands at 1,152 k-points) on 16 vCPUs (Intel Xeon), summing to 77 s.", "BoltzTraP2, band interpolation and Boltzmann transport, 4 runs (7 atoms, 8 bands): from 5 s (75 irreducible k-points) to 13 s (1,152 irreducible k-points) on 4 vCPUs (Intel Xeon), summing to 31 s.", "Together these used 25 vCPU-minutes."]}}